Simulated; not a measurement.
{"formula": "MgCdS2", "space_group": "R-3m", "property": "orbital make-up of the electronic states", "method": {"name": "r²SCAN, with Löwdin's projections of the states", "program": "our DFT code", "known_error": "In our tests on 61 crystals, our DFT code and VASP agreed within 0.05 eV on a centre and 1 point on a share nine times in ten, but another choice of orbitals often changes a share by 10 to 60% of itself, and typically moves a centre by 0.1 eV, or by 0.3 for an early metal's d and 0.7 for a metal's p."}, "notes": ["Our DFT code projects the states on free atoms' orbitals, made orthogonal by Löwdin's method, and our own script averages over energy, so counts and shares are approximate.", "A shell's centre is the mean energy of the middle 80% of its filled states, over all its element's atoms, and its marks are the means around their 10% and 90% points. Its count includes its share of the bonds, so a formally empty shell has one too.", "In our tests against measurement (in arXiv:1505.05245 and arXiv:2007.11150), r²SCAN put the d states of Zn and Cd 1.6 to 3.2 eV too high.", "Energies are from the valence-band top, and states are counted down to −17 eV. A shell may have gaps between its marks, so its centre is a mean and needn't be a level. Weight in a distant band can pull a mark far out, and the centre too.", "The shares of the highest filled and the lowest empty state are means over any states that are degenerate with them. Those within 0.3 eV can differ, since a flatter band nearby can outweigh that state.", "The remaining notes are on the crystal's structure and ground state.", "The gap in r²SCAN is typically 20 to 30% too narrow, by our tests."], "caution": "Some of these results are doubtful; see the notes after them.", "values": {"filled_shells": {"Cd 4d": {"electrons_per_atom": 10.0, "centre_eV": -7.69, "lower_mark_eV": -7.9, "upper_mark_eV": -7.3}, "S 3p": {"electrons_per_atom": 5.4, "centre_eV": -2.05, "lower_mark_eV": -4.3, "upper_mark_eV": -0.4}}, "shares_within_0.3_eV_of_the_valence_band_top_percent": {"S 3p": 95, "Cd 4d": 3, "the rest": 2}, "shares_within_0.3_eV_of_the_conduction_band_bottom_percent": {"S 3p": 6, "the rest": 94}, "shares_of_the_highest_filled_state_percent": {"S 3p": 95, "Cd 4d": 3, "the rest": 2}, "shares_of_the_lowest_empty_state_percent": {"S 3p": 3, "the rest": 97}}, "structure": {"cell": {"a": 3.774, "c": 18.505}, "sites": [["Mg", "3a", 0, 0, 0], ["Cd", "3b", 0, 0, 0.5], ["S", "6c", 0, 0, 0.2541]], "relaxed_in": "r²SCAN", "starting_structure": "a calculated one from the Alexandria database"}, "ground_state": {"method": "r²SCAN", "program": "our DFT code", "energy_above_hull_meV_per_atom": 60, "magnetic_order": "none"}, "notes_on_the_results": {"notes": ["The rest of the states lies in shells that aren't named, such as most elements' outer s, or in no orbital, as between the atoms. At the conduction-band bottom it is so large that the named shells are a poor description. Most metals' empty p shells aren't projected on, so their neighbours' counts and shares take in part of that weight.", "The remaining notes are on the crystal's structure and ground state.", "Another structure of this formula, one built by analogy in space group P-4m2, lies 42 meV per atom below the crystal."]}, "run_times": {"this_property": ["Our DFT code, r²SCAN single point with density of states (4 atoms, 8×8×8 k-mesh, 17×17×17 k-mesh for the density of states): 23 s on 4 vCPUs (Intel Xeon)."]}}